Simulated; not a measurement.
{"formula": "TlNpVCl6", "space_group": "P-31c", "property": "band gap", "method": {"name": "HSE06, without phonons or spin–orbit coupling", "program": "dft", "known_error": "We have no test on such magnets, and in our tests on four magnetic dioxides of actinides HSE06 missed the measured gap by 0.3 eV on average."}, "notes": ["Whether the gap is direct is judged in the zone of the magnetic cell, which is twice as large as the crystal's primitive cell and folds its bands.", "Spin–orbit coupling, which is left out, may narrow this gap.", "In our tests on 202 insulators with thallium, it took 0.15 eV off the gap in the median, and up to 1.0.", "Excitations within a partly filled d shell can absorb light far below this gap.", "The remaining notes are on the crystal's structure and ground state.", "A partly filled 5f shell has several states in r²SCAN, and a calculation can end in one that is up to 0.1 eV per atom above the lowest, with another gap and another ranking of the magnetic orders.", "The ground state's moments on neptunium are the spins alone, without the orbital moments that spin–orbit coupling brings. The real moments on neptunium, and their order, may be quite different, or they may vanish.", "r²SCAN puts the filled 5f levels of neptunium too high and the empty ones too low, so the real gap may be much wider than r²SCAN's, as it was by 1.5 to 2 eV in our tests of three dioxides.", "r²SCAN+U+rVV10 can choose the wrong magnetic order, or give one to a crystal that really has none."], "caution": "The crystal's structure or ground state is in some doubt; see the notes after the results.", "structure": {"cell": {"a": 6.836, "c": 13.375}, "sites": [["Tl", "2b", 0, 0, 0], ["Np", "2c", "1/3", "2/3", 0.25], ["V", "2d", "2/3", "1/3", 0.25], ["Cl", "12i", 0.0271, 0.3829, 0.6393]], "relaxed_in": "r²SCAN+U+rVV10 (U = 1 eV on V)", "starting_structure": "a calculated one from the Alexandria database"}, "values": {"band_gap_eV": 3.69, "gap_type": "indirect, but nearly direct", "least_direct_gap_eV": 3.72, "band_gap_with_spin_orbit_eV": null, "sizes_of_the_largest_moments_within_atomic_spheres_μB": {"Np": 3.69, "V": 2.5}}, "ground_state": {"method": "r²SCAN+U+rVV10", "program": "dft", "energy_above_hull_meV_per_atom": 83, "band_gap_eV": 1.92, "band_gap_with_spin_orbit_eV": 1.74, "magnetic_order": "antiferromagnetic"}, "notes_on_the_results": {"notes": ["HSE06 with spin–orbit coupling isn't set up here for magnets. The change that the coupling makes in r²SCAN+U+rVV10 would leave a gap of 3.52 eV, but what it does to this partly filled shell there needn't hold in HSE06.", "The remaining notes are on the crystal's structure and ground state.", "In its magnetic order, a distortion strains the crystal by up to 1.5% and shifts atoms by up to 0.06 Å, which is averaged out in the structure that is given.", "The ground state's band edges weren't searched for again with spin–orbit coupling, so its gap with that may be too wide."]}, "run_times": {"this_property": ["HSE06 single point with band energies, 2 runs (36 atoms, 6 k-points, bands at 7 k-points, spin-polarised): 22 to 32 min each on 32 vCPUs (Intel Xeon).", "PBEsol+U single point, with its SCF unconverged, 2 runs (36 atoms, 4 k-points, spin-polarised): 14 to 23 min each on 4 vCPUs (Intel Xeon).", "PBEsol+U single point (36 atoms, 4 k-points, spin-polarised): 3.4 min on 16 vCPUs (Intel Xeon).", "PBEsol+U single point (36 atoms, 4 k-points, spin-polarised): 91 s on 4 vCPUs (Intel Xeon).", "PBEsol+U search for the lowest filling of the orbitals (36 atoms, 4 k-points, spin-polarised, light settings): 7.2 min on 4 vCPUs (Intel Xeon).", "Together these used 33 vCPU-hours."]}}